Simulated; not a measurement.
{"title": "On bare MgO(100), SF₄ hands one F to one Mg atom, while the rest of it bonds to an O atom", "sort": "barrier of a ligand's transfer to an oxide", "process": "A model of a step in thermal atomic layer etching. Materials and reagents are varied systematically, so this pair needn't be a known or workable etch.", "equation": "O* + SF₄ → O–SF₃* + F*", "notation": "A star marks what is bound to the surface. Each gas is the one written molecule, though some would condense or form dimers, as those of Al and Ga do strongly.", "surface": "bare MgO(100). The reacting atom is one of the top Mg atoms, chosen for its low coordination. It starts with 5 O as neighbours. Only paths that hand the ligand to that atom were searched.", "series": [{"series": "On oxides, SF₄ hands one F to a metal atom, while the rest of it bonds to an O atom", "what_changes": "the surface", "here": "bare MgO(100)"}, {"series": "On the (100) face of a rock-salt oxide, SF₄ hands one F to a metal atom, while the rest of it bonds to an O atom", "what_changes": "the compound", "here": "MgO"}, {"series": "On bare MgO(100), a reagent hands one F to one Mg atom, while the rest of it bonds to an O atom", "what_changes": "the reagent", "here": "SF₄"}, {"series": "On bare MgO(100), MF₄ hands one F to one Mg atom, while the rest of it bonds to an O atom", "what_changes": "the central atom M", "here": "S"}], "method": {"slab": "The slab was cut from the bulk crystal, with 3 planes, of which the lowest is held. Its back is bare and relaxed. For this record DFT relaxed all but the 32 held atoms of the slab's 96 (Mg₄₈O₄₈), in a periodic cell of 11.87 by 11.87 Å at 90° (1.41 nm²) that is 20 Å high.", "dft": "Plane-wave PAW DFT, with a cutoff of 570 eV (around which the plane waves fade out), the Γ point alone, Gaussian smearing of 0.02 eV and a dipole correction. Each gas is one molecule in a box, at the same cutoff. Structures were converged on r²SCAN+rVV10's own forces, to 0.03 eV/Å unless a doubt says otherwise, by our optimiser, in which a learned potential only chooses the next point. Each energy is then a single point with a search for lower electronic states, magnetic ones included. The values in HSE06-D3(BJ), rev-vdW-DF2, RPBE and ωB97M-V are such single points on r²SCAN+rVV10's structures, and not those methods' own minima or saddles. RPBE has no dispersion term, so can put a state that dispersion binds, as it does a large adsorbed molecule, far too high.", "search": "Paths were searched with the potential PET-MAD (PET-MAD-S 1.6, learned from r²SCAN without spin), with D3(BJ) added. From 32 choices of reacting atoms it relaxed 196 poses with the bonds half made, tried to climb from 15 of them to saddles, and drove the bonds from 20 other starts, and found 19 paths, repeats included. The choices were of these sorts: S goes to a bridging O of the same Mg atom; S goes to a bridging O that isn't bonded to that Mg atom. 2 of the lowest paths were then tried in DFT. The record gives one that runs downhill from the gas if there is one, and otherwise the lowest, preferring those without side reactions. Each saddle has a negative curvature in DFT, and was followed down on both sides. A lower path, or another reaction altogether, may exist. The chosen path began with the reagent's centre already on the anion, so DFT also sought the way there, by drawing that bond apart.", "zero_point_terms": "They are harmonic, from the vibrations of 15 atoms at and around the reacting bonds, with all the others held.", "warnings": "The optimiser's points go through the program's interface for dynamics, which can warn of a trajectory's energy whenever the search jumps to an unrelated structure. A real change of electronic state at a given structure shows against its single point, and is then listed as a doubt."}, "known_errors": ["This sort of step hasn't been checked against measurements on surfaces.", "A search with twice the effort and another seed led DFT to a highest saddle or a product over 0.1 eV lower in 8 of 28 repeated cases (by up to 1.19 eV), and to another sort of outcome in 3. On bare oxides alone, it found a lower one in 4 of 7. A finer k-mesh changed 14 cases' energies by 0.003 eV on average (0.4% of their mean size), and by at most 0.01.", "Molecules and crystals passed our check of the changes between like cases, against measured or tabulated enthalpies, which include the vibrations that these energies lack. r²SCAN+rVV10's mean errors, with their shares of the enthalpies' mean size, were 0.17 eV (5%) for 19 sublimations of halides, 0.10 eV (9%) for 13 gaseous dimers and adducts, 0.31 eV (33%) for 9 gas reactions that each exchange two to four F for Cl (half of it from InF₃ alone) and 0.33 eV (35%) for 4 reactions that form gaseous acetylacetonates. In the first two groups its values mostly lie above the enthalpies. On r²SCAN+rVV10's structures the four shares were 4, 8, 50 and 52% in HSE06-D3(BJ); 11, 10, 39 and 46% in rev-vdW-DF2; 43, 42, 41 and 53% in RPBE; 4, 5, 35 and 24% in ωB97M-V.", "Energies are electronic ones, extrapolated to no smearing, with no zero-point, thermal or entropy terms and no spin–orbit coupling. They hold for this slab and coverage, and the slab's size wasn't varied for this case.", "Products in which the halogen has also taken the site of one of the surface's O weren't sought, so the series leave out the few that turned up. "], "reacting_bonds": {"site_and_mechanism": "S goes to a bridging O of the same Mg atom", "bonds_to_form": ["F101–Mg74", "S97–O89"], "bonds_to_break": ["S97–F101"], "bonds_free_to_break_or_stay": ["O89–Mg74"]}, "outcome": "One saddle was found on the path.", "values": [{"quantity": "barrier", "definition": "The energy of the saddle less that of the path's start.", "eV": {"r²SCAN+rVV10": 0.59, "HSE06-D3(BJ)": 0.57, "rev-vdW-DF2": 0.62, "RPBE": 0.53, "ωB97M-V": 0.51}, "agreement": "The slab's 4 methods with dispersion span 0.11 eV, or 19% of r²SCAN+rVV10's value.", "zero_point_term_to_add_eV": {"r²SCAN+rVV10": 0.0}}, {"quantity": "saddle's energy from the gas", "definition": "The energy of the saddle less that of the reactants apart. It's negative where the saddle lies below the gas's level.", "eV": {"r²SCAN+rVV10": -0.86, "HSE06-D3(BJ)": -0.77, "rev-vdW-DF2": -0.6, "RPBE": 0.16, "ωB97M-V": -0.67}, "agreement": "The slab's 4 methods with dispersion agree on the sign, and span 0.26 eV, or 30% of r²SCAN+rVV10's value. RPBE, without dispersion, has the opposite sign to r²SCAN+rVV10.", "zero_point_term_to_add_eV": {"r²SCAN+rVV10": 0.02}}, {"quantity": "reverse barrier", "definition": "The energy of the saddle less that of the path's end.", "eV": {"r²SCAN+rVV10": 0.09, "HSE06-D3(BJ)": 0.17, "rev-vdW-DF2": 0.12, "RPBE": 0.25, "ωB97M-V": 0.17}, "agreement": "The slab's 4 methods with dispersion span 0.08 eV.", "zero_point_term_to_add_eV": {"r²SCAN+rVV10": 0.0}}, {"quantity": "adsorption energy", "definition": "The energy of the path's start less that of the reactants apart. It's negative where the gas binds. That state is a chemically bound adduct, with S97–O89 formed. Only places near the reacting sites were searched.", "eV": {"r²SCAN+rVV10": -1.45, "HSE06-D3(BJ)": -1.34, "rev-vdW-DF2": -1.22, "RPBE": -0.37, "ωB97M-V": -1.18}, "agreement": "The slab's 4 methods with dispersion agree on the sign, and span 0.27 eV, or 19% of r²SCAN+rVV10's value. RPBE, without dispersion, has the same sign as r²SCAN+rVV10.", "zero_point_term_to_add_eV": {"r²SCAN+rVV10": 0.01}}, {"quantity": "reaction energy", "definition": "The energy of the path's end less that of the reactants apart. It's negative where the step releases energy. The product is the minimum in which this path ends, and may not be the lowest.", "eV": {"r²SCAN+rVV10": -0.95, "HSE06-D3(BJ)": -0.94, "rev-vdW-DF2": -0.72, "RPBE": -0.09, "ωB97M-V": -0.84}, "agreement": "The slab's 4 methods with dispersion agree on the sign, and span 0.23 eV, or 24% of r²SCAN+rVV10's value. RPBE, without dispersion, has the same sign as r²SCAN+rVV10.", "zero_point_term_to_add_eV": {"r²SCAN+rVV10": 0.02}}, {"quantity": "reaction energy to the lowest product found", "definition": "The same equation's energy, to the lowest product of a separate search over sites and conformers, which a learned potential proposed and DFT relaxed. No path to that product was calculated. This case's series take this value. Its route or site: S goes to a bridging O of the same Mg atom. In it Mg74 is bonded to O86, F101, O90, O85 and F100; O89 is bonded to S97, Mg77, Mg73 and Mg78; S97 is bonded to O89, F100, F98 and F99; F101 is bonded to Mg75 and Mg74.", "eV": {"r²SCAN+rVV10": -1.14, "HSE06-D3(BJ)": -1.1, "rev-vdW-DF2": -0.93, "RPBE": -0.27, "ωB97M-V": -1.05}, "agreement": "The slab's 4 methods with dispersion agree on the sign, and span 0.21 eV, or 18% of r²SCAN+rVV10's value. RPBE, without dispersion, has the same sign as r²SCAN+rVV10."}], "rate_constants": {"about": "log₁₀ of rates in s⁻¹ over one saddle at one site, by harmonic transition-state theory. Each takes its method's energies, and r²SCAN+rVV10's quantum vibrations of the atoms that the zero-point terms cover, with those under 50 cm⁻¹ raised to that. The spread is that of the methods with dispersion. It isn't the whole error, since tunnelling, other paths, anharmonic motion and the other atoms' entropy are left out. None is given where a barrier is too low for the theory, or from a molecule that the method binds by under 3kT. They haven't been checked against measurements, and aren't rates of growth or etching.", "tables": [{"of": "From the path's start over the saddle. The molecule can desorb instead, so this doesn't rank gases by how readily they react.", "rates": [{"celsius": 150, "log10_per_second": {"r²SCAN+rVV10": 5.9, "HSE06-D3(BJ)": 6.2, "rev-vdW-DF2": 5.5, "RPBE": 6.6, "ωB97M-V": 6.9}, "spread_in_decades": 1.4}, {"celsius": 250, "log10_per_second": {"r²SCAN+rVV10": 7.2, "HSE06-D3(BJ)": 7.5, "rev-vdW-DF2": 7.0, "RPBE": 7.9, "ωB97M-V": 8.0}, "spread_in_decades": 1.0}, {"celsius": 350, "log10_per_second": {"r²SCAN+rVV10": 8.2, "HSE06-D3(BJ)": 8.4, "rev-vdW-DF2": 7.9, "RPBE": 8.7, "ωB97M-V": 8.8}, "spread_in_decades": 0.9}]}, {"of": "Backwards from the path's end over the saddle.", "rates": [{"celsius": 150, "log10_per_second": {"r²SCAN+rVV10": 10.8, "HSE06-D3(BJ)": 9.9, "rev-vdW-DF2": 10.5, "RPBE": 9.0, "ωB97M-V": 9.9}, "spread_in_decades": 0.9}, {"celsius": 250, "log10_per_second": {"r²SCAN+rVV10": 11.0, "HSE06-D3(BJ)": 10.3, "rev-vdW-DF2": 10.8, "RPBE": 9.5, "ωB97M-V": 10.3}, "spread_in_decades": 0.7}, {"celsius": 350, "log10_per_second": {"r²SCAN+rVV10": 11.2, "HSE06-D3(BJ)": 10.6, "rev-vdW-DF2": 10.9, "RPBE": 9.9, "ωB97M-V": 10.5}, "spread_in_decades": 0.7}]}]}, "notes": ["The bond S97–O89 is already made at the path's start, so the reagent is chemically bound there. A rough scan in DFT found no higher saddle on the way into that adduct."], "states": {"about": "All of these are r²SCAN+rVV10's, unless a key names another method. An atom's number is its place in the cell, and a bonded neighbour is any atom within about 1.3 times the sum of the covalent radii, which at a saddle can be a mere contact. Energies count from the surface before the step, with any arriving gas far away. An imaginary wavenumber is from DFT's curvature along a direction that the optimiser's model gave, so its size is a lower limit. A slab's gap and edges are those of the whole thin slab at its k-points, surface states and underside included, so they aren't the material's own. Where a molecule has no bound empty level, its LUMO is a state of its box. The dipole is the whole cell's, and is positive where its positive end is on top. A bond is called parted once it's over a fifth longer than at first, so its atoms can still be bonded neighbours.", "in_order": [{"state": "the surface before the step", "is": "a minimum", "lengths_Å": {"O89–Mg74": 2.1}, "bonded_neighbours_Å": {"Mg74": "O58 2.08, O90 2.10, O89 2.10, O85 2.10, O86 2.10", "O89": "Mg74 2.10, Mg73 2.10, Mg78 2.10, Mg77 2.10, Mg41 2.12"}, "bader_charges_e": {"Mg74": 1.74, "O89": -1.74}, "gap_eV": {"r²SCAN+rVV10": 4.09, "HSE06-D3(BJ)": 4.89}, "band_edges_from_the_vacuum_eV": {"r²SCAN+rVV10": {"highest_filled": -5.45, "lowest_empty": -1.36}, "HSE06-D3(BJ)": {"highest_filled": -6.1, "lowest_empty": -1.22}}, "dipole_e_Å": 0.0}, {"state": "the arriving gas", "is": "a molecule of SF₄", "lengths_Å": {"S97–F101": 1.56}, "bonded_neighbours_Å": {"S97": "F100 1.56, F101 1.56, F99 1.66, F98 1.66", "F101": "S97 1.56"}, "bader_charges_e": {"S97": 2.69, "F101": -0.68}, "homo_lumo_gap_eV": {"r²SCAN+rVV10": 5.68, "HSE06-D3(BJ)": 7.03}}, {"state": "the path's start", "is": "a minimum", "energy_eV": -1.45, "lengths_Å": {"F101–Mg74": 2.15, "S97–O89": 1.78, "S97–F101": 1.67, "O89–Mg74": 2.23}, "bonded_neighbours_Å": {"Mg74": "O86 2.02, O90 2.11, O85 2.11, O58 2.12, O89 2.23, F101 2.15", "O89": "S97 1.78, Mg77 2.22, Mg74 2.23, Mg73 2.23, Mg78 2.23, Mg41 2.49", "S97": "F100 1.66, F101 1.67, F99 1.78, F98 1.78, O89 1.78, Mg77 2.95, Mg78 3.00, Mg73 3.00", "F101": "S97 1.67, Mg74 2.15"}, "bader_charges_e": {"Mg74": 1.75, "O89": -1.41, "S97": 2.23, "F101": -0.69, "sum over the atoms from the gas": -0.47}, "gap_eV": {"r²SCAN+rVV10": 4.17, "HSE06-D3(BJ)": 4.98}, "dipole_e_Å": -0.71, "other_bonds_since_the_reactants": "Mg73–S97, Mg73–F99, Mg77–S97, Mg78–S97 and Mg78–F98 formed"}, {"state": "the saddle", "is": "a saddle", "energy_eV": -0.86, "lengths_Å": {"F101–Mg74": 1.83, "S97–O89": 1.58, "S97–F101": 2.55, "O89–Mg74": 2.35}, "angles_deg": {"S97–F101–Mg74": 97, "O89–Mg74–F101": 75, "F101–S97–O89": 73, "Mg74–O89–S97": 115}, "imaginary_wavenumber_per_cm": 135, "bonded_neighbours_Å": {"Mg74": "F101 1.83, O86 2.00, O85 2.16, O90 2.16, O58 2.34, O89 2.35", "O89": "S97 1.58, Mg78 2.30, Mg73 2.30, Mg74 2.35, Mg77 2.35", "S97": "F100 1.58, F98 1.74, F99 1.74, O89 1.58, Mg77 2.82, Mg78 3.05, Mg73 3.05", "F101": "Mg74 1.83"}, "bader_charges_e": {"Mg74": 1.75, "O89": -1.44, "S97": 2.42, "F101": -0.86, "sum over the atoms from the gas": -0.45}, "gap_eV": {"r²SCAN+rVV10": 3.49, "HSE06-D3(BJ)": 4.68}, "dipole_e_Å": -0.75, "other_bonds_since_the_reactants": "Mg73–S97, Mg73–F99, Mg77–S97, Mg78–S97 and Mg78–F98 formed, and Mg41–O89 parted"}, {"state": "the path's end", "is": "a minimum", "energy_eV": -0.95, "lengths_Å": {"F101–Mg74": 1.82, "S97–O89": 1.53, "S97–F101": 3.17, "O89–Mg74": 2.32}, "bonded_neighbours_Å": {"Mg74": "F101 1.82, O86 1.99, O90 2.16, O85 2.16, O89 2.32, O58 2.48", "O89": "S97 1.53, Mg74 2.32, Mg78 2.34, Mg73 2.34, Mg77 2.52", "S97": "O89 1.53, F100 1.54, F98 1.77, F99 1.77, Mg77 2.89", "F101": "Mg74 1.82"}, "bader_charges_e": {"Mg74": 1.75, "O89": -1.48, "S97": 2.52, "F101": -0.9, "sum over the atoms from the gas": -0.42}, "gap_eV": {"r²SCAN+rVV10": 3.88, "HSE06-D3(BJ)": 4.88}, "dipole_e_Å": -0.74, "other_bonds_since_the_reactants": "Mg73–F99, Mg77–S97 and Mg78–F98 formed, and Mg41–O89 and Mg77–O89 parted"}]}, "structures": {"about": "Positions in Å of the reacting groups and the atoms that hold them, with the vacuum along +z. The minima and saddles are r²SCAN+rVV10's. The slab is periodic in its plane, so two bonded atoms may be printed a cell apart.", "the path's start": "Mg41 7.39 1.48 8.06; O58 5.93 2.94 8.15; Mg73 5.82 -0.09 10.30; Mg74 5.84 3.03 10.27; Mg77 8.96 -0.09 10.20; Mg78 8.96 3.05 10.30; O85 4.42 1.48 10.20; O86 4.41 4.46 10.23; O89 7.41 1.47 10.54; O90 7.39 4.46 10.20; S97 7.51 1.36 12.32; F98 8.64 2.75 12.31; F99 6.13 0.24 12.31; F100 7.36 1.51 13.97; F101 6.33 2.54 12.30", "the saddle": "Mg41 7.38 1.49 8.01; O58 5.94 2.93 8.16; Mg73 5.79 -0.09 10.34; Mg74 5.77 3.10 10.48; Mg77 9.01 -0.14 10.18; Mg78 8.96 3.09 10.34; O85 4.41 1.46 10.20; O86 4.38 4.50 10.19; O89 7.41 1.46 10.83; O90 7.42 4.47 10.20; S97 7.72 1.15 12.34; F98 8.73 2.57 12.36; F99 6.30 0.14 12.36; F100 7.24 1.64 13.76; F101 5.92 2.95 12.31", "the path's end": "Mg41 7.37 1.50 8.00; O58 5.94 2.93 8.14; Mg73 5.78 -0.10 10.37; Mg74 5.73 3.15 10.60; Mg77 9.03 -0.16 10.15; Mg78 8.97 3.09 10.37; O85 4.42 1.46 10.23; O86 4.36 4.52 10.13; O89 7.35 1.53 10.97; O90 7.41 4.45 10.23; S97 7.74 1.13 12.40; F98 8.87 2.50 12.42; F99 6.37 0.00 12.41; F100 7.02 1.85 13.55; F101 5.51 3.37 12.39"}, "run_times": ["search for a molecule's low forms with the learned potential OrbMol-v2 (5 atoms): 15 s on 8 vCPUs (AMD EPYC).", "search for the step's paths with the learned potential PET-MAD and D3(BJ) (101 atoms): 2,503 s on 16 vCPUs (AMD EPYC).", "r²SCAN+rVV10 relaxation, with the learned potential PET-MAD choosing the steps, 7 runs (96 to 101 atoms): 42 to 127 s each on 16 vCPUs (AMD EPYC, Intel Xeon).", "r²SCAN+rVV10 single point, with a search for lower electronic states, 10 runs (96 to 101 atoms): 39 to 165 s each on 16 vCPUs (AMD EPYC, AMD EPYC 9755, Intel Xeon).", "r²SCAN+rVV10 relaxation of a molecule in the DFT code, with the learned potential PET-MAD choosing the steps (5 atoms): 18 s on 8 vCPUs (AMD EPYC).", "r²SCAN+rVV10 single point of a molecule in the DFT code, with a search for lower electronic states (5 atoms): 20 s on 8 vCPUs (AMD EPYC).", "r²SCAN+rVV10 search for saddles and their ends in the DFT code, with the learned potential PET-MAD choosing the steps, 2 runs (101 atoms): 313 to 503 s each on 16 vCPUs (AMD EPYC, Intel Xeon).", "search for the lowest product with the learned potential PET-MAD and D3(BJ) (101 atoms): 378 s on 16 vCPUs (AMD EPYC).", "rev-vdW-DF2 single point, with a search for lower electronic states, 2 runs (96 to 101 atoms): 29 to 115 s each on 16 vCPUs (AMD EPYC, Intel Xeon).", "RPBE single point, with a search for lower electronic states, 2 runs (96 to 101 atoms): 26 to 38 s each on 16 vCPUs (AMD EPYC, Intel Xeon).", "HSE06-D3(BJ) single point, with a search for lower electronic states, 2 runs (96 to 101 atoms): 349 to 482 s each on 16 vCPUs (AMD EPYC 9755, Intel Xeon).", "ωB97M-V single point, with a search for lower electronic states, 2 runs (96 to 101 atoms): 367 to 472 s each on 16 vCPUs (AMD EPYC).", "rev-vdW-DF2 single point of a molecule in the DFT code, with a search for lower electronic states (5 atoms): 12 s on 8 vCPUs (AMD EPYC).", "RPBE single point of a molecule in the DFT code, with a search for lower electronic states (5 atoms): 6 s on 8 vCPUs (AMD EPYC).", "HSE06-D3(BJ) single point of a molecule in the DFT code, with a search for lower electronic states (5 atoms): 25 s on 8 vCPUs (AMD EPYC).", "ωB97M-V single point of a molecule in the DFT code, with a search for lower electronic states (5 atoms): 76 s on 8 vCPUs (AMD EPYC).", "rev-vdW-DF2 single points on 3 structures in the DFT code, with a search for lower electronic states (101 atoms): 187 s on 16 vCPUs (Intel Xeon).", "RPBE single points on 3 structures in the DFT code, with a search for lower electronic states (101 atoms): 66 s on 16 vCPUs (AMD EPYC).", "HSE06-D3(BJ) single points on 3 structures in the DFT code, with a search for lower electronic states (101 atoms): 1,154 s on 16 vCPUs (Intel Xeon).", "ωB97M-V single points on 3 structures in the DFT code, with a search for lower electronic states (101 atoms): 1,943 s on 16 vCPUs (AMD EPYC).", "r²SCAN+rVV10 force constants by finite differences in the DFT code, 4 runs (96 to 101 atoms): 343 to 783 s each on 16 vCPUs (AMD EPYC, Intel Xeon).", "r²SCAN+rVV10 force constants by finite differences in the DFT code (5 atoms): 120 s on 8 vCPUs (AMD EPYC)."]}